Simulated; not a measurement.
{"formula": "FrNa2F3", "space_group": "I4/mmm", "property": "spin–orbit splittings at the band edges", "method": {"name": "r²SCAN with spin–orbit coupling", "program": "dft", "known_error": "In our tests on 11 semiconductors with no atom heavier than tellurium, r²SCAN's split-off energies were typically 5% under the measured ones (in Carrier and Wei, arXiv:cond-mat/0403409), while its gaps are usually too narrow, and its spin splittings have had only one test against measurement (Sakano et al., arXiv:1205.3005)."}, "notes": ["The bands, and so the gap, were made self-consistent with spin–orbit coupling, with no atom moved.", "The crystal has an inversion, which with time reversal keeps every level twofold, so no band's spins are split.", "Coordinates of k are in the reciprocal axes of the conventional cell.", "The remaining notes are on the crystal's structure and ground state.", "Nearly all the compounds of Fr from which the hull is built are copies of like elements' compounds, so a missing competing phase is likelier than usual.", "The gap of a halide in r²SCAN is typically 25 to 35% too narrow, by our tests.", "With spin–orbit coupling a gap in r²SCAN is usually too narrow, so it needn't be nearer the real one than the gap without."], "values": {"r²SCAN_gap_without_the_coupling_eV": 6.2, "r²SCAN_gap_with_the_coupling_eV": 5.95, "valence_top_at": "zone-boundary point k = (0.5, 0.5, 0)", "conduction_bottom_at": "Γ", "valence_spin_splitting_meV": 0, "valence_spin_splitting_coefficient_α_eV_Å": 0, "conduction_spin_splitting_meV": 0, "conduction_spin_splitting_coefficient_α_eV_Å": 0}, "structure": {"cell": {"a": 4.334, "c": 11.349}, "sites": [["Fr", "2a", 0, 0, 0], ["Na", "4e", 0, 0, 0.3058], ["F", "2b", 0, 0, 0.5], ["F", "4d", 0, 0.5, 0.25]], "relaxed_in": "r²SCAN", "starting_structure": "a guess, made by putting other elements into another crystal's structure, with its cell estimated from like compounds, by learned potentials and a fit to DFT's volumes"}, "ground_state": {"method": "r²SCAN", "program": "dft", "energy_above_hull_meV_per_atom": 31, "magnetic_order": "none"}, "notes_on_the_results": {"notes": ["Without the coupling, neither edge is a threefold level that lies clear of the other bands, so no split-off energy is given."]}, "run_times": {"this_property": ["r²SCAN+SOC single point with band energies (6 atoms, 100 k-points, with a search for the band edges over many further k-points): 30 s on 16 vCPUs (Intel Xeon)."]}}